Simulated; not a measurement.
{"formula": "RbCaBi", "space_group": "P4/nmm", "property": "effective masses", "method": {"name": "r²SCAN+rVV10 without spin–orbit coupling or phonons, as the bare bands' conductivity masses, averaged over each edge's carriers at 300 K", "program": "The DFT code and BoltzTraP2 26.3.1", "known_error": "Without spin–orbit coupling, masses in compounds of Tl, Pb, Bi, Po or At can be far off, and in our tests on two lead chalcogenides were about four times the measured ones or more."}, "notes": ["A carrier's mass is the harmonic mean over directions.", "The distance to the next band is the least at one k-point, among the states within 0.1 eV of the edge.", "Spin–orbit coupling on its heavy atoms can change the masses markedly.", "Coordinates of k are in the reciprocal axes of the conventional cell.", "The remaining notes are on the crystal's structure and ground state.", "Without spin–orbit coupling, the gap in r²SCAN+rVV10 of a compound of Pb, Bi or Po can be far wider than the real one, as it is in PbTe and Bi₂Te₃.", "With spin–orbit coupling a gap in r²SCAN+rVV10 is usually too narrow, so it needn't be nearer the real one than the gap without."], "structure": {"origin_choice": 2, "cell": {"a": 5.421, "c": 8.583}, "sites": [["Rb", "2c", 0.25, 0.25, 0.3636], ["Ca", "2a", 0.75, 0.25, 0], ["Bi", "2c", 0.25, 0.25, 0.7991]], "relaxed_in": "r²SCAN+rVV10", "starting_structure": "a calculated one, made by putting other elements into a structure from the Materials Project or the Crystallography Open Database and relaxing it with the learned potential PET-OMat"}, "values": {"electron_mass_mₑ": 0.19, "electron_masses_by_direction_mₑ": {"in the ab plane": 0.18, "along c": 0.24}, "electron_density_of_states_mass_mₑ": 0.19, "effective_density_of_conduction_states_at_300_K_per_cm3": 2.1e+18, "conduction_bottom_at": "Γ", "distance_to_the_next_conduction_band_eV": 0.99, "hole_mass_mₑ": 2.6, "hole_masses_by_direction_mₑ": {"in the ab plane": 1.8, "along c": 22}, "hole_density_of_states_mass_mₑ": 9.3, "effective_density_of_valence_states_at_300_K_per_cm3": 7.1e+20, "valence_top_at": "near k = (0.24, 0.24, 0.44)", "distance_to_the_next_valence_band_eV": 0.05}, "ground_state": {"method": "r²SCAN+rVV10", "program": "dft", "energy_above_hull_meV_per_atom": 0, "magnetic_order": "none"}, "run_times": {"this_property": ["r²SCAN+rVV10 single point with band energies, 2 runs (6 atoms, 36 k-points): 5 s (bands at 1 k-point) and 15 s (bands at 30 k-points) on 4 vCPUs.", "r²SCAN+rVV10 single point with band energies, 5 runs (6 atoms, 36 k-points): from 7 s (bands at 170 k-points) to 14 s (bands at 320 k-points) on 16 vCPUs (AMD EPYC), summing to 44 s.", "BoltzTraP2, band interpolation and Boltzmann transport (6 atoms, 6 bands, 660 irreducible k-points): 17 s on 4 vCPUs (AMD EPYC).", "Together these used 14 vCPU-minutes."]}}